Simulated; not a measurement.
{"formula": "TaCr3Pt12", "space_group": "P4/mmm", "property": "relaxed structure and formation energy", "method": {"name": "r²SCAN", "program": "our DFT code", "known_error": "On magnetic metals in our tests, it missed measured formation enthalpies by 0.08 eV per atom and volumes by 2% on average. Its competing phases and elements may have used any of our builds. Put on one zero, their energies agreed within 0.13 meV per atom in nine of ten, but about one magnetic run in fifty ended in another state."}, "notes": ["A learned potential took the relaxation's first steps, and DFT finished it. No distortion of lower symmetry was looked for, except any that an order of spins or orbitals brings, so the crystal may be unstable against one.", "The values with spin–orbit coupling rest on a further run, with no atom moved and the spins started along c. All the others leave it out. In our tests on six compounds, our DFT code and VASP differed by 0.01 eV per atom on average in the coupling's effect on the formation energy.", "The hull is built from a list of measured and predicted phases of these elements, in the same method. Most of those were relaxed by a learned potential and then loosely by DFT, which in a few left the potential's cell as it was.", "In our tests the cohesive energies of 22 transition metals missed by 0.4 eV per atom on average, and a compound carries its elements' errors in proportion.", "The states at the Fermi level are averaged over about 0.1 eV.", "A label such as Cr1 counts that element's sites, in the structure's order.", "The formation energy is relative to bcc Ta, antiferromagnetic bcc Cr and fcc Pt.", "Our list of phases has no other structure of this formula, so none was compared.", "r²SCAN puts the magnetic metals Cr, Fe and Co too low in energy beside many of their compounds, so one that has been made can seem unstable, most of all where that element is among its competing phases. In our tests, the formation energies of CoSb, Co₂P, Zr₂Co, HfCo₂, FeGe, FeSi and Cr₃Si lay about 0.1 to 0.2 eV per atom above measured ones, but those of Pt's alloys with Cr or Fe (CrPt₃, FePt, FePt₃ and Fe₃Pt) lay about as far below.", "r²SCAN can give a metal moments that are too large, or that the real one lacks, and can choose the wrong order."], "structure": {"cell": {"a": 3.922, "c": 15.654}, "sites": [["Ta", "1a", 0, 0, 0], ["Cr", "1b", 0, 0, 0.5], ["Cr", "2g", 0, 0, 0.2563], ["Pt", "1c", 0.5, 0.5, 0], ["Pt", "1d", 0.5, 0.5, 0.5], ["Pt", "2h", 0.5, 0.5, 0.251], ["Pt", "4i", 0, 0.5, 0.1245], ["Pt", "4i", 0, 0.5, 0.3769]], "relaxed_in": "r²SCAN", "before_relaxation": {"source": "a guess, made by putting other elements into another crystal's structure, and relaxing or resizing it with learned potentials", "space_group": "P4/mmm", "cell": {"a": 3.925, "c": 15.644}, "sites": [["Ta", "1a", 0, 0, 0], ["Cr", "1b", 0, 0, 0.5], ["Cr", "2g", 0, 0, 0.2545], ["Pt", "1c", 0.5, 0.5, 0], ["Pt", "1d", 0.5, 0.5, 0.5], ["Pt", "2h", 0.5, 0.5, 0.2513], ["Pt", "4i", 0, 0.5, 0.1251], ["Pt", "4i", 0, 0.5, 0.3768]]}}, "values": {"formation_energy_eV_per_atom": -0.452, "energy_above_hull_meV_per_atom": 10, "cohesive_energy_eV_per_atom": 5.86, "band_gap_eV": 0.0, "states_at_fermi_level_per_eV_per_atom": 1.05, "unenhanced_sommerfeld_coefficient_mJ_per_K2_per_mol_of_atoms": 2.46, "density_g_per_cm3": 18.47, "volume_Å3_per_atom": 15.05, "magnetic_order": "ferromagnetic", "kind_of_order_is_decided_in_this_method": true, "net_moment_μB_per_formula_unit": 9.53, "formation_energy_with_spin_orbit_eV_per_atom": -0.436, "band_gap_with_spin_orbit_eV": 0.0, "states_at_fermi_level_with_spin_orbit_per_eV_per_atom": 1.02, "dimensions_of_bonding": 3, "is_polar": false, "nearest_neighbours_Å": {"Cr–Pt": 2.72, "Pt–Pt": 2.75, "Ta–Pt": 2.76}, "neighbours": {"Ta": "12 Pt (8 at 2.76 and 4 at 2.77 Å) [cuboctahedron]", "Cr1 and Cr2": "12 Pt at 2.72 to 2.85 Å [cuboctahedron]", "Pt1": "8 Pt at 2.76 Å and 4 Ta at 2.77 Å [cuboctahedron]", "Pt2": "8 Pt at 2.75 Å and 4 Cr at 2.77 Å [cuboctahedron]", "Pt3": "4 Cr at 2.77 Å and 8 Pt (4 at 2.78 and 4 at 2.79 Å) [cuboctahedron]", "Pt4": "2 Ta at 2.76 Å, 8 Pt (2 at 2.76, 4 at 2.77 and 2 at 2.79 Å) and 2 Cr at 2.85 Å [cuboctahedron]", "Pt5": "4 Cr (2 at 2.72 and 2 at 2.75 Å) and 8 Pt (2 at 2.75, 4 at 2.77 and 2 at 2.78 Å) [cuboctahedron]"}, "shortest_distances_of_other_pairs_Å": {"Cr–Cr": 3.82, "Ta–Ta": 3.92}, "lowest_mixture_of_other_formulas": [{"formula": "CrPt2", "space_group": "I4/mmm", "share_of_atoms": 0.469, "formation_energy_eV_per_atom": -0.413, "structure_is_from": "our own calculations"}, {"formula": "TaPt8", "space_group": "I4/mmm", "share_of_atoms": 0.281, "formation_energy_eV_per_atom": -0.445, "structure_is_by_analogy": true}, {"formula": "TaCrPt6", "space_group": "P4/mmm", "share_of_atoms": 0.25, "formation_energy_eV_per_atom": -0.573, "structure_is_from": "Alexandria"}], "energy_above_that_mixture_meV_per_atom": 10}, "notes_on_the_results": {"notes": ["The relaxed crystal is itself among the listed phases, one built by analogy with a form of TaMn₃Pt₁₂."]}, "run_times": {"relaxation_and_ground_state": ["The learned potential PET-OMat, first guess at the structure, which DFT may not use (16 atoms): 9 s on 4 vCPUs (AMD EPYC).", "Our DFT code, r²SCAN single point, 3 runs (16 atoms, spin-polarised): from 8 s (32 k-points) to 16 s (200 k-points, light settings) on 4 vCPUs (AMD EPYC), summing to 38 s.", "Our DFT code, r²SCAN single point, 20 runs (spin-polarised): from 10 s (16 atoms, 256 k-points, light settings) to 4.0 min (64 atoms, 64 k-points, light settings) on 16 vCPUs, summing to 21 min.", "Our DFT code, r²SCAN relaxation, 2 runs (spin-polarised, 5 steps): 31 s (16 atoms, 196 k-points) and 4.6 min (64 atoms, 40 k-points) on 16 vCPUs (Intel Xeon).", "Our DFT code, r²SCAN single point with band energies (16 atoms, 1,152 k-points, bands at 111 k-points, spin-polarised): 67 s on 16 vCPUs (Intel Xeon).", "Our DFT code, r²SCAN single point with density of states (16 atoms, 98 k-points, 784-point k-mesh for the density of states, spin-polarised): 22 s on 16 vCPUs (Intel Xeon).", "Our DFT code, r²SCAN+SOC single point with density of states (16 atoms, 98 k-points, 784-point k-mesh for the density of states): 2.7 min on 16 vCPUs (Intel Xeon).", "Together these used 8.1 vCPU-hours."]}}